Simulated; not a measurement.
{"material": "amorphous HfSrO₃ on InGaP₂", "family": "amorphous insulators on silicon, germanium and other cubic channels", "design": {"channel": "InGaP2", "host": "Hf", "guest": "Sr", "share": 0.5, "nitrogen": 0}, "what": "one periodic stack of amorphous HfSrO₃ and InGaP₂(001), with two interfaces", "formula": "Ga24Hf25In24Sr25O87P40", "method": "A stack is periodic, with two abrupt interfaces on InGaP₂(001), and has no native oxide, interlayer, hydrogen or fixed charge. Both of the channel's faces end in Ga and In. The insulator has just enough extra anions to take the electrons of the faces' cut bonds. The channel is an unstrained, ordered cell of eight atoms, and not a random alloy. The insulator was melted and quenched between the faces by the learned potential PET-MAD, with every mass set to 25 u, under restraints that keep the channel whole, its back bonds free of anions, the anions apart and the film unpolarised. Then r²SCAN relaxed it for up to about eight steps at one k-point, with the channel's inner planes held, and lined up the two sides by the potentials at their atoms. The insulator's edges are medians over 6 cells of the glass alone, which PET-MAD quenched and r²SCAN relaxed. They are from PBE0 with 1/ε∞ of exact exchange, in one snapshot of PET-MAD's zero-point and 300 K vibrations. The channel's edges are HSE06's at r²SCAN's lattice, with the valence edge raised as spin–orbit coupling raises r²SCAN's. The code is our DFT code, but for the channel's lattice and spin–orbit shift and the glass's ε∞, which are VASP's.", "check_against_measurements": {"summary": "This method failed its check, against internal photoemission from one group on 12 channels and photoemission from seven groups on silicon. Between channels, a change in the insulator's conduction edge over the channel's valence edge was 0.68 eV off (root mean square), where 0.5 was allowed and predicting no change gives 0.70. A change of insulator was 0.69 eV off for electrons, against 0.64, and 0.87 for holes, against 0.92. Without silica, both were about twice as far off as predicting no change. Against internal photoemission, the conduction edges of insulators other than silica lay 0.5 eV too low on silicon, on average, and 0.5 eV too high on germanium. Barriers for holes were 0.7 eV too high on average, and Al₂O₃'s and HfO₂'s on silicon 0.9 to 2.3 eV too high. Nine of the alloy channels weren't compared, SiGe among them. The channel's gap, which the barrier for electrons subtracts, is unchecked, as are the density, the permittivity and the bonds.", "properties": {}}, "caveats": ["The potential feels no long-range field, and it sets where the ions near the interface end up, and so the interface's dipole. Melting eight pairs again in r²SCAN moved their mean barriers by up to 0.7 eV, and the standard errors leave that out.", "A stack has a gap if r²SCAN gives it over 0.3 eV at its one k-point. The others are averaged in, and the mean is unsound if they are the majority.", "By our own rule, a cell is partly crystallised if its cations' strongest Bragg peak is over half a perfect crystal's. Glassy ones have 0.15 to 0.4 of it, and some lie between.", "The hybrid's gaps of these glasses can miss those of real films by about 2 eV either way. Silica's is 9.9 eV against a measured 8.9 (Afanas'ev and Stesmans, 2000)."], "this_stack": {"electron_barrier_ev": 1.478, "hole_barrier_ev": 2.423, "r2scan_gap_at_one_k_point_ev": 1.58}, "mean_of_all_stacks": {"electron_barrier_ev": 1.654, "hole_barrier_ev": 2.245, "percent_with_a_gap": 100.0}, "partly_crystallised": false, "strongest_bragg_peak_of_the_cations": 0.299, "mean_atom_of_the_channel_faces": {"bonds_to_insulator_anions": 2.25, "bonds_to_insulator_cations": 0.125, "bonds_along_the_face": 0.0, "share_with_under_four_bonds": 0.0}, "largest_force_left_ev_angstrom": 0.036, "quench_ps": 13.8, "structure_from_learned_potential": {"lattice_angstrom": [[11.355, 0.0, 0.0], [0.0, 11.355, 0.0], [0.0, 0.0, 33.343]], "sites_fractional": [["Ga", 0.0071, 0.012, 0.4164], ["In", 0.2355, 0.2305, 0.4233], ["Ga", 0.0264, 0.5296, 0.4156], ["In", 0.26, 0.7501, 0.4274], ["Ga", 0.4852, 0.9857, 0.4265], ["In", 0.7276, 0.2178, 0.4364], ["Ga", 0.5038, 0.4905, 0.4277], ["In", 0.7766, 0.8074, 0.4264], ["P", 0.1193, 0.3759, 0.3793], ["P", 0.3868, 0.1233, 0.3833], ["P", 0.1228, 0.8712, 0.3826], ["P", 0.3942, 0.6226, 0.3858], ["P", 0.6176, 0.3617, 0.3868], ["P", 0.8792, 0.1387, 0.3824], ["P", 0.6117, 0.8773, 0.3829], ["P", 0.8821, 0.6442, 0.384], ["Ga", 0.9981, 0.2544, 0.3391], ["In", 0.2523, 0.0003, 0.3397], ["Ga", 0.0019, 0.7534, 0.3395], ["In", 0.2566, 0.5039, 0.3401], ["Ga", 0.5019, 0.2505, 0.3408], ["In", 0.7504, 0.0041, 0.3404], ["Ga", 0.5027, 0.7486, 0.3407], ["In", 0.7493, 0.4989, 0.3435], ["P", 0.1144, 0.125, 0.298], ["P", 0.3856, 0.375, 0.298], ["P", 0.1144, 0.625, 0.298], ["P", 0.3856, 0.875, 0.298], ["P", 0.6144, 0.125, 0.298], ["P", 0.8856, 0.375, 0.298], ["P", 0.6144, 0.625, 0.298], ["P", 0.8856, 0.875, 0.298], ["Ga", 0.0, 0.0, 0.2554], ["In", 0.25, 0.25, 0.2554], ["Ga", 0.0, 0.5, 0.2554], ["In", 0.25, 0.75, 0.2554], ["Ga", 0.5, 0.0, 0.2554], ["In", 0.75, 0.25, 0.2554], ["Ga", 0.5, 0.5, 0.2554], ["In", 0.75, 0.75, 0.2554], ["P", 0.1144, 0.375, 0.2128], ["P", 0.3856, 0.125, 0.2128], ["P", 0.1144, 0.875, 0.2128], ["P", 0.3856, 0.625, 0.2128], ["P", 0.6144, 0.375, 0.2128], ["P", 0.8856, 0.125, 0.2128], ["P", 0.6144, 0.875, 0.2128], ["P", 0.8856, 0.625, 0.2128], ["Ga", 0.0, 0.25, 0.1703], ["In", 0.25, 0.0, 0.1703], ["Ga", 0.0, 0.75, 0.1703], ["In", 0.25, 0.5, 0.1703], ["Ga", 0.5, 0.25, 0.1703], ["In", 0.75, 0.0, 0.1703], ["Ga", 0.5, 0.75, 0.1703], ["In", 0.75, 0.5, 0.1703], ["P", 0.1144, 0.125, 0.1277], ["P", 0.3856, 0.375, 0.1277], ["P", 0.1144, 0.625, 0.1277], ["P", 0.3856, 0.875, 0.1277], ["P", 0.6144, 0.125, 0.1277], ["P", 0.8856, 0.375, 0.1277], ["P", 0.6144, 0.625, 0.1277], ["P", 0.8856, 0.875, 0.1277], ["Ga", 0.0047, 0.9961, 0.0868], ["In", 0.2528, 0.2449, 0.0841], ["Ga", 0.9995, 0.5015, 0.0859], ["In", 0.2477, 0.7533, 0.0837], ["Ga", 0.5002, 0.0021, 0.0809], ["In", 0.7483, 0.2497, 0.0846], ["Ga", 0.5061, 0.4968, 0.0843], ["In", 0.7494, 0.7482, 0.0819], ["P", 0.1147, 0.3786, 0.045], ["P", 0.3782, 0.124, 0.0345], ["P", 0.1204, 0.888, 0.0408], ["P", 0.3877, 0.6251, 0.0428], ["P", 0.6272, 0.3815, 0.0403], ["P", 0.8852, 0.1121, 0.0458], ["P", 0.6214, 0.8812, 0.0356], ["P", 0.8907, 0.6191, 0.0402], ["Ga", 0.9906, 0.2491, 0.0076], ["In", 0.2111, 0.03, 0.986], ["Ga", 0.0103, 0.7533, 0.001], ["In", 0.2788, 0.4748, 0.0019], ["Ga", 0.4977, 0.2657, 0.999], ["In", 0.8036, 0.9673, 0.995], ["Ga", 0.5032, 0.7455, 0.9984], ["In", 0.7824, 0.4886, 0.9887], ["Sr", 0.5351, 0.7954, 0.5159], ["Sr", 0.4724, 0.0009, 0.921], ["Hf", 0.5709, 0.5702, 0.842], ["O", 0.2534, 0.0776, 0.7498], ["Sr", 0.0825, 0.13, 0.5961], ["O", 0.985, 0.3513, 0.5304], ["O", 0.6003, 0.0701, 0.4584], ["O", 0.486, 0.6294, 0.6477], ["O", 0.2286, 0.2535, 0.6815], ["Sr", 0.1315, 0.7219, 0.8349], ["O", 0.2417, 0.0548, 0.832], ["O", 0.7116, 0.9037, 0.8711], ["O", 0.2315, 0.3336, 0.7657], ["O", 0.0175, 0.0528, 0.5303], ["O", 0.6463, 0.2951, 0.4884], ["O", 0.4683, 0.6388, 0.7358], ["O", 0.631, 0.204, 0.6512], ["O", 0.5039, 0.8985, 0.7701], ["O", 0.8878, 0.5611, 0.9375], ["O", 0.8896, 0.0642, 0.6323], ["O", 0.998, 0.5853, 0.541], ["Hf", 0.0585, 0.5234, 0.9326], ["Sr", 0.2637, 0.9964, 0.5136], ["Hf", 0.9067, 0.9364, 0.6714], ["O", 0.6964, 0.0157, 0.7068], ["Hf", 0.3091, 0.3206, 0.5118], ["O", 0.2852, 0.839, 0.7859], ["Sr", 0.6885, 0.035, 0.6086], ["O", 0.369, 0.5976, 0.9224], ["O", 0.0402, 0.9106, 0.8544], ["Sr", 0.4021, 0.2324, 0.6299], ["Sr", 0.7952, 0.7451, 0.9104], ["O", 0.5201, 0.5927, 0.5472], ["O", 0.2772, 0.104, 0.9256], ["O", 0.4895, 0.0128, 0.8425], ["O", 0.676, 0.4095, 0.9421], ["O", 0.8571, 0.5536, 0.6195], ["O", 0.161, 0.6159, 0.8959], ["O", 0.274, 0.7885, 0.5642], ["O", 0.0985, 0.1764, 0.974], ["O", 0.7782, 0.6301, 0.7402], ["O", 0.7942, 0.805, 0.6639], ["O", 0.5981, 0.7295, 0.8102], ["O", 0.2417, 0.5459, 0.6993], ["O", 0.0533, 0.8627, 0.6533], ["Hf", 0.3317, 0.2388, 0.7335], ["Hf", 0.09, 0.4949, 0.4996], ["O", 0.4783, 0.4455, 0.8749], ["O", 0.274, 0.0568, 0.6146], ["Hf", 0.5283, 0.5123, 0.9349], ["O", 0.6449, 0.6001, 0.8927], ["O", 0.611, 0.5545, 0.4642], ["Hf", 0.6345, 0.9237, 0.8205], ["O", 0.8655, 0.1973, 0.4844], ["Sr", 0.0845, 0.747, 0.5901], ["Sr", 0.0814, 0.962, 0.7819], ["Sr", 0.6678, 0.4443, 0.7461], ["O", 0.4752, 0.3643, 0.7113], ["Hf", 0.1711, 0.9857, 0.885], ["Sr", 0.131, 0.2591, 0.8239], ["O", 0.6941, 0.1396, 0.5446], ["Sr", 0.5672, 0.2409, 0.8377], ["O", 0.2364, 0.4709, 0.5334], ["Hf", 0.9686, 0.4572, 0.5893], ["O", 0.5948, 0.6369, 0.9712], ["O", 0.8695, 0.315, 0.9761], ["O", 0.4675, 0.3074, 0.5422], ["O", 0.8411, 0.3143, 0.5902], ["Hf", 0.8165, 0.0844, 0.761], ["Hf", 0.1566, 0.4156, 0.6619], ["Sr", 0.8604, 0.271, 0.6613], ["Hf", 0.7915, 0.2908, 0.5341], ["O", 0.1843, 0.5086, 0.8255], ["O", 0.1633, 0.3339, 0.4723], ["Hf", 0.428, 0.7355, 0.7834], ["O", 0.9513, 0.4736, 0.4603], ["O", 0.4295, 0.3953, 0.9719], ["Sr", 0.8706, 0.0626, 0.8694], ["Hf", 0.8479, 0.717, 0.7867], ["O", 0.0302, 0.3828, 0.8967], ["Hf", 0.41, 0.5242, 0.6877], ["O", 0.3728, 0.1758, 0.4797], ["O", 0.053, 0.3263, 0.6216], ["O", 0.9033, 0.9267, 0.4459], ["O", 0.0714, 0.1416, 0.886], ["O", 0.3977, 0.6153, 0.8275], ["Sr", 0.8216, 0.4461, 0.8767], ["Hf", 0.2606, 0.7495, 0.933], ["Sr", 0.8219, 0.9825, 0.5087], ["O", 0.1596, 0.9021, 0.9421], ["Sr", 0.4073, 0.9003, 0.6011], ["O", 0.6983, 0.0851, 0.806], ["O", 0.9453, 0.1291, 0.7966], ["Hf", 0.5604, 0.4577, 0.5128], ["O", 0.1083, 0.108, 0.4487], ["O", 0.1965, 0.2027, 0.5362], ["O", 0.0141, 0.4398, 0.697], ["O", 0.5681, 0.1784, 0.9575], ["O", 0.4037, 0.8222, 0.9614], ["O", 0.7957, 0.0658, 0.943], ["Sr", 0.6654, 0.6589, 0.6085], ["Hf", 0.1611, 0.2543, 0.921], ["Sr", 0.6448, 0.8065, 0.7177], ["O", 0.1796, 0.4122, 0.9544], ["O", 0.4601, 0.1687, 0.7725], ["O", 0.266, 0.3268, 0.8779], ["O", 0.7454, 0.2359, 0.7334], ["O", 0.7285, 0.4564, 0.5353], ["O", 0.4179, 0.4254, 0.4712], ["Hf", 0.5333, 0.1515, 0.5106], ["O", 0.7423, 0.2404, 0.8847], ["Hf", 0.594, 0.1559, 0.7052], ["O", 0.7827, 0.8853, 0.7784], ["Sr", 0.8129, 0.6003, 0.4935], ["Sr", 0.1267, 0.5148, 0.7579], ["Hf", 0.3717, 0.0163, 0.7934], ["Sr", 0.2163, 0.0227, 0.6815], ["Sr", 0.9357, 0.6349, 0.6821], ["O", 0.8941, 0.8261, 0.9708], ["O", 0.1072, 0.5497, 0.619], ["O", 0.2794, 0.8346, 0.8811], ["O", 0.3799, 0.8831, 0.4552], ["Hf", 0.2965, 0.4986, 0.8702], ["O", 0.6147, 0.8479, 0.5824], ["O", 0.6548, 0.4415, 0.8151], ["O", 0.4648, 0.014, 0.5381], ["Sr", 0.3392, 0.5811, 0.5868], ["O", 0.8603, 0.6417, 0.8389], ["O", 0.1241, 0.6657, 0.9709], ["O", 0.4302, 0.1097, 0.69], ["Hf", 0.7323, 0.2297, 0.9431], ["O", 0.0115, 0.7224, 0.7689], ["O", 0.1409, 0.6105, 0.4515], ["O", 0.9497, 0.0144, 0.7227], ["O", 0.3356, 0.4324, 0.6392], ["Hf", 0.0444, 0.1994, 0.4994], ["O", 0.7307, 0.7942, 0.4862]]}, "structure_after_r2scan": {"lattice_angstrom": [[11.355, 0.0, 0.0], [0.0, 11.355, 0.0], [0.0, 0.0, 33.343]], "sites_fractional": [["Ga", 0.006, 0.0113, 0.4179], ["In", 0.2364, 0.2289, 0.4262], ["Ga", 0.0255, 0.5294, 0.4178], ["In", 0.2582, 0.749, 0.4281], ["Ga", 0.4832, 0.9839, 0.4264], ["In", 0.7227, 0.22, 0.4362], ["Ga", 0.4979, 0.4904, 0.4294], ["In", 0.7762, 0.8066, 0.4269], ["P", 0.1193, 0.3747, 0.3817], ["P", 0.3855, 0.1238, 0.3838], ["P", 0.122, 0.8714, 0.3834], ["P", 0.3926, 0.6231, 0.3863], ["P", 0.6134, 0.3635, 0.3876], ["P", 0.8793, 0.1397, 0.3835], ["P", 0.6112, 0.8761, 0.3831], ["P", 0.8835, 0.6442, 0.3847], ["Ga", 0.9991, 0.255, 0.3396], ["In", 0.2522, 0.0003, 0.34], ["Ga", 0.0019, 0.7534, 0.3395], ["In", 0.2547, 0.5021, 0.3407], ["Ga", 0.5012, 0.2501, 0.3408], ["In", 0.7513, 0.0046, 0.3407], ["Ga", 0.5019, 0.7481, 0.3406], ["In", 0.7491, 0.4989, 0.3439], ["P", 0.1144, 0.125, 0.298], ["P", 0.3856, 0.375, 0.298], ["P", 0.1144, 0.625, 0.298], ["P", 0.3856, 0.875, 0.298], ["P", 0.6144, 0.125, 0.298], ["P", 0.8856, 0.375, 0.298], ["P", 0.6144, 0.625, 0.298], ["P", 0.8856, 0.875, 0.298], ["Ga", 0.0, 0.0, 0.2554], ["In", 0.25, 0.25, 0.2554], ["Ga", 0.0, 0.5, 0.2554], ["In", 0.25, 0.75, 0.2554], ["Ga", 0.5, 0.0, 0.2554], ["In", 0.75, 0.25, 0.2554], ["Ga", 0.5, 0.5, 0.2554], ["In", 0.75, 0.75, 0.2554], ["P", 0.1144, 0.375, 0.2128], ["P", 0.3856, 0.125, 0.2128], ["P", 0.1144, 0.875, 0.2128], ["P", 0.3856, 0.625, 0.2128], ["P", 0.6144, 0.375, 0.2128], ["P", 0.8856, 0.125, 0.2128], ["P", 0.6144, 0.875, 0.2128], ["P", 0.8856, 0.625, 0.2128], ["Ga", 0.0, 0.25, 0.1703], ["In", 0.25, 0.0, 0.1703], ["Ga", 0.0, 0.75, 0.1703], ["In", 0.25, 0.5, 0.1703], ["Ga", 0.5, 0.25, 0.1703], ["In", 0.75, 0.0, 0.1703], ["Ga", 0.5, 0.75, 0.1703], ["In", 0.75, 0.5, 0.1703], ["P", 0.1144, 0.125, 0.1277], ["P", 0.3856, 0.375, 0.1277], ["P", 0.1144, 0.625, 0.1277], ["P", 0.3856, 0.875, 0.1277], ["P", 0.6144, 0.125, 0.1277], ["P", 0.8856, 0.375, 0.1277], ["P", 0.6144, 0.625, 0.1277], ["P", 0.8856, 0.875, 0.1277], ["Ga", 0.0047, 0.9954, 0.0872], ["In", 0.2516, 0.2455, 0.084], ["Ga", 0.999, 0.5019, 0.0864], ["In", 0.2476, 0.7533, 0.0839], ["Ga", 0.4989, 0.0021, 0.0809], ["In", 0.7475, 0.2503, 0.0851], ["Ga", 0.5044, 0.4974, 0.0847], ["In", 0.7482, 0.7491, 0.082], ["P", 0.1123, 0.3791, 0.0455], ["P", 0.3758, 0.1216, 0.0355], ["P", 0.1186, 0.8865, 0.0414], ["P", 0.3856, 0.6237, 0.0434], ["P", 0.6241, 0.381, 0.0415], ["P", 0.883, 0.1109, 0.0473], ["P", 0.6186, 0.88, 0.036], ["P", 0.8876, 0.6175, 0.0416], ["Ga", 0.9869, 0.2479, 0.0091], ["In", 0.2096, 0.0269, 0.9866], ["Ga", 0.0062, 0.7511, 0.0025], ["In", 0.2747, 0.4766, 0.0018], ["Ga", 0.4958, 0.2628, 0.0006], ["In", 0.8007, 0.9669, 0.9965], ["Ga", 0.4993, 0.7428, 0.999], ["In", 0.7748, 0.4862, 0.9908], ["Sr", 0.5312, 0.7955, 0.5158], ["Sr", 0.473, 0.9956, 0.9199], ["Hf", 0.5556, 0.5603, 0.8431], ["O", 0.2471, 0.0773, 0.7512], ["Sr", 0.0721, 0.131, 0.5969], ["O", 0.9764, 0.3515, 0.5322], ["O", 0.5952, 0.07, 0.4593], ["O", 0.4849, 0.6299, 0.6512], ["O", 0.2221, 0.2558, 0.6833], ["Sr", 0.117, 0.7156, 0.8374], ["O", 0.2356, 0.0499, 0.833], ["O", 0.6813, 0.8999, 0.8775], ["O", 0.2343, 0.3302, 0.7692], ["O", 0.0048, 0.0561, 0.5318], ["O", 0.6383, 0.2977, 0.4888], ["O", 0.4578, 0.6359, 0.7381], ["O", 0.6246, 0.1975, 0.6558], ["O", 0.4966, 0.8916, 0.7724], ["O", 0.8799, 0.5589, 0.9405], ["O", 0.8812, 0.0649, 0.637], ["O", 0.9867, 0.5854, 0.5441], ["Hf", 0.0503, 0.5204, 0.9347], ["Sr", 0.2562, 0.9993, 0.5108], ["Hf", 0.9002, 0.9305, 0.6733], ["O", 0.6842, 0.0026, 0.7131], ["Hf", 0.3002, 0.3236, 0.5137], ["O", 0.2772, 0.8379, 0.7881], ["Sr", 0.6857, 0.0432, 0.6082], ["O", 0.36, 0.5921, 0.9263], ["O", 0.0329, 0.9067, 0.8563], ["Sr", 0.3961, 0.2344, 0.6315], ["Sr", 0.7793, 0.74, 0.9141], ["O", 0.516, 0.5928, 0.5493], ["O", 0.271, 0.0994, 0.9269], ["O", 0.481, 0.0157, 0.8421], ["O", 0.669, 0.4052, 0.9441], ["O", 0.8371, 0.5266, 0.626], ["O", 0.1528, 0.6129, 0.8981], ["O", 0.269, 0.7863, 0.5672], ["O", 0.0965, 0.1749, 0.9765], ["O", 0.77, 0.6201, 0.7434], ["O", 0.7916, 0.7955, 0.6663], ["O", 0.5804, 0.7241, 0.8152], ["O", 0.2318, 0.5473, 0.701], ["O", 0.0491, 0.8657, 0.6544], ["Hf", 0.3262, 0.2381, 0.7338], ["Hf", 0.0818, 0.4967, 0.502], ["O", 0.4663, 0.4401, 0.8776], ["O", 0.2663, 0.0619, 0.6157], ["Hf", 0.5211, 0.5078, 0.936], ["O", 0.6359, 0.5916, 0.8927], ["O", 0.6028, 0.556, 0.4666], ["Hf", 0.6239, 0.9153, 0.8234], ["O", 0.8591, 0.1986, 0.4842], ["Sr", 0.079, 0.7481, 0.5913], ["Sr", 0.0756, 0.9571, 0.7833], ["Sr", 0.6566, 0.4356, 0.7465], ["O", 0.4616, 0.3666, 0.7122], ["Hf", 0.1655, 0.9821, 0.886], ["Sr", 0.1221, 0.2537, 0.8249], ["O", 0.6839, 0.1395, 0.5439], ["Sr", 0.5669, 0.2319, 0.8369], ["O", 0.2272, 0.4716, 0.5367], ["Hf", 0.955, 0.4535, 0.5912], ["O", 0.5918, 0.6355, 0.9713], ["O", 0.8619, 0.3116, 0.979], ["O", 0.4596, 0.3081, 0.5436], ["O", 0.8325, 0.2997, 0.5901], ["Hf", 0.8075, 0.0758, 0.7635], ["Hf", 0.1471, 0.4163, 0.6632], ["Sr", 0.843, 0.2745, 0.6621], ["Hf", 0.7845, 0.2904, 0.5339], ["O", 0.1645, 0.4978, 0.8293], ["O", 0.1544, 0.3369, 0.4747], ["Hf", 0.4169, 0.7304, 0.7858], ["O", 0.9459, 0.4761, 0.4622], ["O", 0.4264, 0.3931, 0.9746], ["Sr", 0.8626, 0.0567, 0.8706], ["Hf", 0.8432, 0.7084, 0.7888], ["O", 0.0194, 0.3781, 0.9004], ["Hf", 0.3999, 0.5248, 0.6889], ["O", 0.3628, 0.1799, 0.4798], ["O", 0.0429, 0.3269, 0.6233], ["O", 0.9032, 0.9243, 0.4473], ["O", 0.0634, 0.1367, 0.8876], ["O", 0.3804, 0.6061, 0.8287], ["Sr", 0.8133, 0.4445, 0.8784], ["Hf", 0.2544, 0.7469, 0.9347], ["Sr", 0.8114, 0.9858, 0.5073], ["O", 0.153, 0.8981, 0.9437], ["Sr", 0.402, 0.9099, 0.5998], ["O", 0.6986, 0.074, 0.8111], ["O", 0.9392, 0.1237, 0.7977], ["Hf", 0.5538, 0.4574, 0.5144], ["O", 0.1079, 0.105, 0.4515], ["O", 0.1888, 0.2025, 0.5373], ["O", 0.01, 0.4328, 0.7009], ["O", 0.567, 0.1729, 0.9602], ["O", 0.3974, 0.8202, 0.963], ["O", 0.7949, 0.0645, 0.9445], ["Sr", 0.6582, 0.6578, 0.6093], ["Hf", 0.1525, 0.2503, 0.9224], ["Sr", 0.636, 0.7918, 0.7189], ["O", 0.1751, 0.4102, 0.955], ["O", 0.4654, 0.1607, 0.7683], ["O", 0.2568, 0.3207, 0.8793], ["O", 0.7324, 0.226, 0.7376], ["O", 0.7221, 0.4562, 0.5377], ["O", 0.4096, 0.4274, 0.4731], ["Hf", 0.5255, 0.153, 0.5099], ["O", 0.7366, 0.2374, 0.8858], ["Hf", 0.5819, 0.1411, 0.7096], ["O", 0.7733, 0.8725, 0.7839], ["Sr", 0.8039, 0.5997, 0.4936], ["Sr", 0.1225, 0.5079, 0.76], ["Hf", 0.3644, 0.0107, 0.7933], ["Sr", 0.2124, 0.0209, 0.682], ["Sr", 0.9276, 0.6247, 0.6835], ["O", 0.8873, 0.8224, 0.9733], ["O", 0.0847, 0.5529, 0.6232], ["O", 0.2732, 0.8298, 0.8826], ["O", 0.378, 0.883, 0.4561], ["Hf", 0.2832, 0.4928, 0.8721], ["O", 0.6097, 0.8515, 0.584], ["O", 0.6437, 0.4358, 0.8159], ["O", 0.4557, 0.0156, 0.5371], ["Sr", 0.336, 0.5848, 0.5875], ["O", 0.8589, 0.6412, 0.8421], ["O", 0.1203, 0.6604, 0.9737], ["O", 0.4199, 0.1014, 0.6898], ["Hf", 0.7286, 0.2271, 0.9442], ["O", 0.0058, 0.717, 0.7712], ["O", 0.1367, 0.6122, 0.4548], ["O", 0.9371, 0.9968, 0.7265], ["O", 0.3246, 0.4366, 0.64], ["Hf", 0.0374, 0.2006, 0.5002], ["O", 0.7269, 0.7945, 0.4869]]}, "definitions": "The barrier for holes is the channel's valence edge less the insulator's, and that for electrons is the insulator's conduction edge less the channel's. By our own rule, the glass's valence edge passes over one filled level for every 20 anions, which in oxides usually puts it 0.2 to 0.7 eV under the highest, and with nitrogen can put it further. Its conduction edge passes over up to as many empty levels that are spread over fewer than ten atoms.", "run_times": ["r²SCAN and HSE06 on the channel's crystal in our DFT code (8 atoms): 85 s on 16 vCPUs (Intel Xeon).", "melt, quench and vibrations of the glass with PET-MAD, 6 runs (100 atoms): 870 to 2,480 s each on 4 vCPUs (AMD EPYC, Intel Xeon).", "r²SCAN relaxation of the glass in our DFT code, 6 runs (100 atoms): 321 to 1,198 s each on 16 vCPUs (AMD EPYC, Intel Xeon).", "levels of the glass in our DFT code, once with HSE06 and twice with dielectric-dependent PBE0, 6 runs (100 atoms): 383 to 1,085 s each on 16 vCPUs (AMD EPYC, Intel Xeon).", "melt and quench of the insulator on the channel with PET-MAD, 10 runs (225 atoms): 670 to 1,785 s each on 16 vCPUs (AMD EPYC, Intel Xeon).", "r²SCAN relaxation of the stack in our DFT code, 10 runs (225 atoms): 335 to 938 s each on 16 vCPUs (AMD EPYC, Intel Xeon)."]}